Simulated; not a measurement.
{"material": "amorphous Ge₅₀Te₃₀Se₂₀", "nominal_atomic_percent": {"Ge": 50.0, "Se": 20.0, "Te": 30.0}, "how_its_cells_were_made": "A learned potential (a NEP) cooled 6 melts of about 100 atoms (starting temperature 1200 K) at 0.7 K/ps, under 0.3 GPa, and another, PET-MAD, annealed them. VASP, in r²SCAN+rVV10 without spin, then relaxed each glass's atoms and volume at 0 K. The melts were cooled under a load, which was chosen to bring six trial glasses near their measured densities. So fast a quench leaves more disorder than a real glass has, and the composition may really crystallise or unmix.", "cell": "Number 5 of 6. One cell's values scatter about the glass's.", "atoms_in_the_cell": {"Ge": 50, "Se": 20, "Te": 30}, "structure": {"method": "A learned potential's quench, last relaxed in r²SCAN+rVV10 by our DFT code.", "cubic_cell_side_angstrom": 14.064, "positions_angstrom": {"Ge": [[6.01, 8.2, 0.9], [1.53, 8.85, 13.39], [11.74, 0.04, 3.74], [6.34, 11.95, 2.46], [6.58, 4.92, 2.61], [12.39, 0.23, 9.86], [9.61, 11.0, 1.91], [1.01, 4.25, 8.37], [2.4, 0.36, 1.2], [4.84, 8.68, 11.04], [5.34, 12.19, 4.99], [6.12, 1.4, 0.34], [7.71, 1.48, 5.33], [5.96, 10.23, 8.83], [11.39, 3.32, 9.87], [1.03, 12.2, 12.87], [8.61, 12.17, 9.88], [10.45, 6.98, 11.67], [5.45, 4.6, 12.44], [9.7, 4.0, 0.02], [13.81, 2.04, 6.93], [13.22, 6.69, 1.28], [6.97, 6.92, 6.21], [10.61, 12.37, 12.99], [2.17, 10.57, 3.06], [13.57, 3.1, 3.43], [9.15, 0.37, 1.5], [3.78, 10.76, 13.5], [1.84, 1.33, 10.98], [5.22, 13.54, 7.11], [9.85, 7.94, 14.06], [2.12, 2.45, 13.79], [0.29, 7.72, 9.69], [9.97, 2.72, 5.97], [2.33, 10.56, 7.64], [3.09, 2.22, 4.82], [11.53, 10.23, 8.38], [3.55, 1.34, 7.16], [11.73, 8.9, 10.53], [1.9, 4.97, 11.95], [11.41, 9.84, 3.31], [10.23, 5.15, 6.75], [4.94, 8.46, 5.59], [2.45, 4.63, 4.19], [5.7, 4.74, 6.92], [8.69, 6.53, 9.9], [12.62, 9.47, 6.24], [13.43, 10.67, 11.42], [5.78, 1.06, 10.21], [2.89, 5.94, 1.93]], "Se": [[13.94, 0.23, 12.09], [4.49, 12.24, 8.98], [10.2, 13.96, 11.0], [4.07, 8.76, 7.94], [2.91, 11.61, 5.24], [9.75, 11.63, 7.78], [13.21, 11.86, 9.25], [2.26, 6.17, 9.77], [13.05, 11.18, 4.58], [11.12, 4.64, 12.01], [11.48, 7.95, 4.81], [7.61, 9.82, 2.74], [0.34, 3.29, 10.65], [4.34, 10.43, 1.88], [4.98, 6.81, 2.95], [0.12, 4.84, 4.9], [7.84, 2.32, 2.01], [10.69, 5.98, 1.34], [5.88, 3.27, 5.02], [1.56, 9.61, 10.81]], "Te": [[3.75, 7.27, 13.27], [7.99, 12.89, 13.81], [7.47, 5.77, 13.95], [9.48, 10.06, 11.43], [8.43, 6.18, 4.19], [8.87, 4.07, 8.86], [10.95, 2.75, 3.46], [0.79, 8.27, 6.88], [1.41, 0.22, 8.22], [7.24, 2.52, 11.99], [4.32, 3.5, 0.83], [4.26, 0.52, 3.11], [11.63, 0.5, 0.76], [3.31, 5.8, 6.36], [7.47, 0.58, 7.96], [6.88, 10.41, 6.23], [8.92, 7.97, 7.77], [9.19, 13.01, 3.79], [12.51, 5.35, 8.46], [0.62, 12.46, 1.63], [4.46, 3.13, 8.92], [12.3, 9.26, 0.72], [3.83, 13.46, 13.19], [13.94, 6.7, 12.7], [6.13, 6.41, 10.21], [0.64, 0.95, 4.54], [6.31, 10.2, 12.73], [0.05, 3.74, 0.97], [1.21, 8.04, 2.76], [11.44, 0.6, 6.82]]}}, "density": {"method": "The volume that VASP's r²SCAN+rVV10 gave after the learned potential's quench.", "known_error": "It was about 4% under the measured density in 32 chalcogenide glasses and films.", "g_per_cm3": 5.4}, "thermal_conductivity": {"method": "Calculated by the harmonic theory of Allen and Feldman, in r²SCAN+rVV10 without spin, by our plane-wave PAW DFT code. That relaxed the cell's atoms again at its volume, to 0.003 eV/Å, and found its force constants by perturbation theory, at 300 eV and Γ. They were interpolated to 4×4×4 wavevectors. The long-ranged forces of the Born charges are left out in this cell, where the filled and empty levels at that k-point, which may be a defect's, lie within 0.5 eV, and the levels there are smeared by 0.05 eV. A mode's diffusivity sums its couplings to the others by the heat flux, and we gave that sum's delta function a Gaussian's standard deviation of 0.35 meV, which is four spacings of the lower half of the modes. The modes have Bose–Einstein statistics, and the structure is frozen at every temperature. Anharmonicity, the long free paths of sound waves, any electrons' heat and a film's interfaces are left out.", "known_error": "It usually reads low, and it failed its check on changes. For about 35 chalcogenide glasses and films at room temperature, it gave a median of about 0.75 of the measured value, and 0.6 to 1.15 for eight in ten. Most bulk selenides read about 0.7, as did Ge₂Sb₂Te₅, the best-measured film, while one laboratory's films and two Te-rich glasses mostly read high. It followed the changes among bulk Ge–Ga–Se glasses, but among like tellurides it did worse than assuming none. Other temperatures are unchecked, and many such glasses soften or crystallise below 600 K.", "at_300_k_w_per_m_k": 0.204, "along_x_y_and_z_at_300_k_w_per_m_k": [0.204, 0.203, 0.206], "by_temperature_w_per_m_k": {"100 K": 0.186, "150 K": 0.197, "200 K": 0.201, "250 K": 0.203, "300 K": 0.204, "400 K": 0.206, "500 K": 0.206, "600 K": 0.206}}, "run_times": ["r²SCAN+rVV10 relaxation, perturbation theory and Allen–Feldman sums in our DFT code (100 atoms): 926 s on 16 vCPUs (AMD EPYC)."]}